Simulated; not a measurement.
{"material": "amorphous Ge₂₉Sn₂₇In₂₃Zn₂₁ oxide", "nominal_atomic_percent": {"Ge": 10.84, "In": 8.6, "O": 62.62, "Sn": 10.09, "Zn": 7.85}, "how_its_cells_were_made": "The learned potential PET-MAD-S 1.6 cooled 6 melts of about 100 atoms (starting temperature 3300 to 4100 K) at 72 to 91 K/ps, with its pressure corrected to DFT's, to 45% of their starting temperature, and then to 300 K in a few ps. VASP, in r²SCAN+rVV10 without spin, then relaxed each glass's atoms and volume at 0 K. Springs kept the hot anions from pairing. So fast a quench leaves more disorder than a real glass has, and the composition may really crystallise or unmix.", "cell": "Number 5 of 6. One cell's values scatter about the glass's.", "atoms_in_the_cell": {"Ge": 10, "In": 8, "O": 60, "Sn": 10, "Zn": 8}, "structure": {"method": "A learned potential's quench, last relaxed in r²SCAN+rVV10 by our DFT code.", "cubic_cell_side_angstrom": 10.682, "positions_angstrom": {"Ge": [[3.96, 5.51, 3.19], [2.32, 1.88, 0.05], [4.2, 6.28, 0.01], [9.78, 9.75, 1.5], [8.34, 8.1, 6.16], [8.77, 3.42, 6.33], [8.32, 3.79, 1.56], [0.13, 7.48, 3.46], [1.54, 0.35, 8.23], [7.82, 4.08, 9.46]], "In": [[9.71, 8.81, 9.14], [1.05, 7.12, 0.46], [6.57, 7.17, 8.84], [3.09, 1.88, 3.29], [7.78, 6.9, 1.17], [2.87, 4.3, 8.03], [0.84, 4.33, 2.64], [7.06, 0.65, 1.14]], "O": [[0.37, 8.34, 4.95], [3.52, 5.89, 1.54], [9.19, 2.04, 5.16], [9.73, 3.09, 2.45], [7.38, 4.07, 5.35], [3.94, 7.13, 3.95], [8.58, 10.22, 0.31], [8.31, 7.47, 9.96], [4.07, 4.83, 9.72], [6.6, 5.12, 8.57], [5.49, 0.45, 7.15], [6.8, 8.19, 7.04], [3.25, 1.09, 1.33], [2.03, 6.08, 7.11], [8.26, 5.28, 2.61], [2.59, 0.47, 6.68], [9.42, 8.16, 2.37], [0.57, 7.23, 8.95], [2.93, 10.34, 3.77], [8.41, 7.09, 4.78], [8.93, 4.39, 8.04], [9.06, 3.25, 10.59], [4.96, 3.3, 7.51], [2.73, 3.17, 6.3], [7.07, 2.58, 2.07], [5.66, 7.2, 0.04], [1.14, 0.88, 9.89], [8.13, 1.99, 7.29], [0.43, 0.12, 2.11], [3.78, 9.01, 1.27], [5.55, 4.72, 3.28], [0.92, 4.33, 8.73], [0.22, 5.83, 3.86], [7.35, 4.88, 0.35], [5.91, 0.05, 10.08], [8.48, 9.77, 5.58], [4.51, 7.34, 7.98], [5.57, 9.14, 4.76], [8.68, 0.16, 2.84], [0.15, 9.01, 0.21], [4.77, 1.93, 4.55], [0.03, 5.45, 0.96], [0.36, 1.64, 7.47], [1.55, 3.19, 0.87], [6.81, 2.54, 9.61], [2.97, 8.5, 6.28], [9.38, 7.35, 7.34], [6.44, 7.4, 2.71], [0.43, 9.74, 7.59], [1.16, 2.44, 3.87], [8.51, 10.31, 8.21], [0.23, 0.29, 5.06], [6.02, 10.37, 2.6], [2.88, 4.17, 3.43], [5.72, 6.1, 5.63], [10.33, 4.3, 6.04], [1.46, 7.95, 2.38], [2.85, 7.23, 10.09], [2.76, 9.71, 8.93], [3.33, 2.26, 9.33]], "Sn": [[4.17, 1.77, 6.48], [9.59, 0.48, 6.65], [6.89, 0.81, 8.47], [2.47, 7.8, 8.17], [4.89, 7.85, 6.07], [1.76, 9.73, 5.28], [4.87, 8.74, 2.9], [10.16, 1.38, 3.46], [0.01, 5.7, 7.57], [7.02, 5.9, 4.07]], "Zn": [[6.05, 4.64, 6.8], [0.17, 3.93, 10.39], [4.19, 9.89, 10.29], [0.95, 2.76, 5.89], [7.29, 10.06, 4.06], [2.13, 9.82, 1.97], [5.03, 3.19, 9.55], [6.22, 2.92, 3.8]]}}, "density": {"method": "The volume that VASP's r²SCAN+rVV10 gave after the learned potential's quench.", "known_error": "It was 4% from the measured density (root mean square) in 45 oxide glasses and dense films.", "g_per_cm3": 5.88}, "thermal_conductivity": {"method": "Calculated by the harmonic theory of Allen and Feldman, in r²SCAN+rVV10 without spin, by our plane-wave PAW DFT code. That relaxed the cell's atoms again at its volume, to 0.003 eV/Å, and found its force constants by perturbation theory, at 500 eV and Γ. They were interpolated to 4×4×4 wavevectors, with the long-ranged forces of the Born charges. A mode's diffusivity sums its couplings to the others by the heat flux, and we gave that sum's delta function a Gaussian's standard deviation of 1.1 meV, which is four spacings of the lower half of the modes. The modes have Bose–Einstein statistics, and the structure is frozen at every temperature. Anharmonicity, the long free paths of sound waves, any electrons' heat and a film's interfaces are left out.", "known_error": "It usually reads low, and it failed its check on films. For about 55 bulk oxide glasses at room temperature, it gave a median 0.8 of the measured value, and 0.65 to 1.1 for eight in ten. About a quarter of those were measured as diffusivities, which we multiplied by our own heat capacities. For 19 oxide and nitride films the median was 0.8 too, but that range was 0.5 to 1.6, and it predicted the changes between one laboratory's films no better than assuming none. In–Zn and In–Ga–Zn oxides read 0.45 to 0.75, and no oxide of Hf or Zr could be checked. Other temperatures are nearly unchecked, and the cold values can be much lower still, as Si₃N₄'s was at 100 K.", "at_300_k_w_per_m_k": 0.713, "along_x_y_and_z_at_300_k_w_per_m_k": [0.716, 0.655, 0.769], "by_temperature_w_per_m_k": {"100 K": 0.403, "150 K": 0.528, "200 K": 0.612, "250 K": 0.672, "300 K": 0.713, "400 K": 0.765, "500 K": 0.794, "600 K": 0.811}}, "dielectric_response": {"method": "Perturbation theory in r²SCAN+rVV10 by our DFT code, on a shifted 2×2×2 mesh, with the ions' part from the harmonic modes at Γ. One soft mode can dominate that part in a cell.", "known_error": "These weren't themselves checked against measurements. In 356 oxide cells both constants were a median 2% above those of a method in VASP, whose static constant erred by about 25% against measured oxides. That one was 1.6 to 1.8 times too high for five of nine films with much La or Zr, and only 0.4 to 0.6 of the four highest measured constants, those of Nb₂O₅, SrTa₂O₆, LaLuO₃ and a bismuth borate.", "electronic_dielectric_constant": 3.96, "static_dielectric_constant": 12.8, "mean_born_charges_e": {"Ge": 3.53, "In": 3.31, "O": -1.99, "Sn": 4.06, "Zn": 2.15}}, "run_times": ["r²SCAN+rVV10 relaxation, perturbation theory with a field and Allen–Feldman sums in our DFT code (96 atoms): 639 s on 16 vCPUs (AMD EPYC)."]}